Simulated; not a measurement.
{"formula": "Co2GaAl", "space_group": "P4/mmm", "property": "pair of antisites", "of": {"defect": "Al and Ga on each other's sites", "charge": 0}, "method": {"name": "r²SCAN supercell, relaxed in a fixed cell", "program": "dft", "known_error": "It wasn't checked against measurement; in our tests larger cells changed it by up to 0.52 eV, and may change it by more where the two atoms aren't neighbours or leave their sites."}, "notes": ["Two nearby atoms of unlike elements, from among Al, Co and Ga, were exchanged in an antiferromagnetic supercell of 64 atoms that repeats every 9.9 Å, and all atoms were relaxed in the fixed cell.", "The remaining notes are on the crystal's structure and ground state.", "r²SCAN puts the magnetic metals Cr, Fe and Co too low in energy beside many of their compounds, so one that has been made can seem unstable, most of all where that element is among its competing phases.", "r²SCAN can give a metal moments that are too large, or that the real one lacks, and can choose the wrong order."], "structure": {"cell": {"a": 3.973, "c": 2.919}, "sites": [["Co", "2e", 0, 0.5, 0.5], ["Ga", "1a", 0, 0, 0], ["Al", "1c", 0.5, 0.5, 0]], "relaxed_in": "r²SCAN", "starting_structure": "a calculated one from the Alexandria database"}, "values": {"energy_to_exchange_two_nearby_atoms_eV": 0.0}, "ground_state": {"method": "r²SCAN", "program": "dft", "energy_above_hull_meV_per_atom": 2, "magnetic_order": "antiferromagnetic"}, "notes_on_the_results": {"notes": ["The cheapest pair is Al–Ga (2.81 Å), whose exchange takes 0.00 eV.", "The mean distance to the atoms that were nearest to each site goes from 2.47 to 2.46 Å with Ga on Al's site (8 Co) and from 2.47 to 2.47 Å with Al on Ga's site (8 Co).", "A learned potential (PET-OMat) gave DFT its first guess, and found no other low minimum by pushing the atoms around this pair, leaving aside any in which it goes back. Further pairs were relaxed only with that potential, which puts Co–Ga (2.47 Å) and Al–Co (2.47 Å) higher, though it can misrank them."]}, "run_times": {"this_property": ["The learned potential PET-OMat, relaxations of a supercell with an antisite pair (64 atoms, 3 defect positions): 19 s on 16 vCPUs (Intel Xeon).", "r²SCAN relaxation in a fixed cell, 2 runs (64 atoms, 3×3×3 k-mesh, spin-polarised, 3 steps): 93 s to 2.7 min each on 16 vCPUs (Intel Xeon).", "r²SCAN single point, 2 runs (4 atoms, spin-polarised): 11 s (432 k-points) and 42 s (3,072 k-points) on 4 vCPUs (Intel Xeon).", "r²SCAN single point (64 atoms, 192 k-points, spin-polarised): 11 min on 16 vCPUs (Intel Xeon).", "Together these used 4.3 vCPU-hours.", "Its runs, timed or not, include those on the perfect crystal."]}}